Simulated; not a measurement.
{"material": "amorphous C₆₀Si₃₁H₉ at 2.423 g/cm³", "nominal_atomic_percent": {"C": 60.0, "H": 9.0, "Si": 31.0}, "how_its_cells_were_made": "Learned potentials (NEPs) cooled 6 melts of about 110 atoms (starting temperature 3800 to 4000 K) at 8.2 to 35 K/ps, at the stated density. Of several coolings of each, the amorphous one of lowest energy was annealed by the learned potential PET-MAD. The amorphous ones were 4 from NEP89 and 2 from the NEP fitted to PBEsol. VASP, in r²SCAN+rVV10 without spin, then relaxed each glass's atoms at 0 K. Springs hindered gas molecules from forming while it was hot. The density is an input. So fast a quench leaves far more dangling bonds than a real film has, and the composition may really crystallise or unmix.", "cell": "Number 4 of 6. One cell's values scatter about the glass's.", "atoms_in_the_cell": {"C": 66, "H": 10, "Si": 34}, "structure": {"method": "A learned potential's quench, last relaxed in r²SCAN+rVV10 by our DFT code.", "cubic_cell_side_angstrom": 10.64, "positions_angstrom": {"C": [[5.8, 1.34, 10.61], [2.85, 3.01, 5.92], [5.35, 4.13, 0.26], [0.34, 7.48, 1.05], [0.84, 0.21, 6.19], [5.17, 3.66, 1.67], [5.14, 9.41, 8.57], [7.46, 6.2, 7.35], [7.85, 8.45, 6.59], [2.97, 1.85, 0.85], [9.05, 3.99, 2.26], [6.56, 8.44, 5.64], [5.66, 10.12, 2.88], [3.02, 7.24, 5.51], [7.99, 8.14, 2.97], [1.59, 5.91, 7.14], [6.27, 6.07, 6.3], [7.84, 4.78, 2.17], [6.91, 3.4, 8.33], [2.21, 5.4, 0.3], [1.06, 2.62, 8.63], [6.02, 7.07, 5.4], [10.35, 3.31, 6.08], [8.51, 5.47, 10.47], [1.58, 5.5, 9.53], [9.13, 7.41, 6.21], [1.3, 7.55, 3.82], [5.52, 6.13, 9.41], [1.26, 7.34, 7.84], [2.26, 0.03, 9.04], [4.1, 4.66, 2.22], [9.66, 4.55, 10.6], [1.82, 8.16, 5.08], [2.72, 7.79, 0.41], [8.87, 6.17, 6.69], [3.92, 2.42, 8.48], [7.49, 7.68, 7.9], [8.94, 0.93, 7.6], [6.57, 8.54, 0.36], [5.1, 7.16, 2.26], [10.39, 9.81, 5.92], [3.61, 10.48, 6.09], [5.16, 5.48, 0.1], [3.42, 9.17, 0.59], [1.31, 7.84, 10.5], [1.74, 10.21, 2.94], [2.35, 5.87, 5.76], [0.75, 3.77, 1.88], [1.22, 6.16, 3.59], [7.89, 0.2, 4.71], [7.12, 3.42, 4.83], [4.4, 6.06, 1.34], [5.52, 0.84, 3.01], [2.49, 5.28, 8.26], [5.86, 1.71, 6.37], [3.14, 6.51, 0.67], [0.42, 2.95, 3.13], [4.54, 4.91, 3.71], [9.59, 3.25, 3.32], [10.07, 4.14, 1.24], [1.56, 5.29, 4.62], [3.68, 7.65, 6.9], [7.73, 5.66, 1.1], [2.57, 8.26, 7.81], [5.18, 5.02, 6.53], [0.87, 6.9, 9.32]], "H": [[1.06, 8.86, 10.22], [7.33, 9.33, 0.35], [8.7, 0.47, 4.01], [1.27, 10.35, 9.4], [10.29, 9.62, 4.82], [0.58, 1.88, 2.94], [8.51, 7.43, 3.63], [8.39, 7.76, 8.53], [8.77, 8.69, 2.42], [9.11, 0.41, 8.56]], "Si": [[6.02, 0.26, 9.27], [2.19, 10.12, 7.29], [4.05, 1.61, 6.63], [4.61, 6.79, 4.12], [2.11, 10.12, 4.82], [4.87, 9.12, 6.68], [5.49, 2.85, 9.51], [0.27, 8.08, 6.32], [0.9, 5.76, 1.8], [8.92, 3.34, 4.91], [0.94, 8.59, 2.48], [8.66, 10.21, 6.33], [10.35, 4.98, 7.07], [7.21, 5.17, 8.93], [0.02, 1.77, 7.16], [6.15, 7.95, 9.26], [7.0, 9.34, 4.03], [2.56, 1.73, 9.56], [5.06, 8.92, 1.49], [2.57, 3.47, 7.76], [2.5, 3.77, 1.3], [6.22, 3.53, 6.55], [6.96, 7.25, 1.68], [0.19, 4.23, 9.19], [6.55, 1.52, 4.64], [2.56, 0.12, 1.49], [7.23, 1.62, 7.84], [4.88, 1.81, 1.46], [3.42, 9.26, 9.32], [4.24, 6.02, 7.89], [9.71, 7.26, 10.2], [1.22, 3.49, 4.83], [3.74, 4.59, 5.37], [6.34, 4.27, 3.27]]}}, "density": {"method": "It's an input.", "g_per_cm3": 2.42}, "pressure": {"method": "The static pressure at that density, in r²SCAN+rVV10 by our DFT code.", "known_error": "It was within 1.5 GPa of VASP's in 19 films. It depends on the quench, and isn't a prediction of a deposited film's stress.", "gpa": -5.5}, "thermal_conductivity": {"method": "Calculated by the harmonic theory of Allen and Feldman, in r²SCAN+rVV10 without spin, by our plane-wave PAW DFT code. That relaxed the cell's atoms again at its volume, to 0.003 eV/Å, and found its force constants by perturbation theory, at 500 eV and the k-point (¼, ¼, ¼). They were interpolated to 4×4×4 wavevectors, with the long-ranged forces of the Born charges. A mode's diffusivity sums its couplings to the others by the heat flux, and we gave that sum's delta function a Gaussian's standard deviation of 1.9 meV, which is four spacings of the lower half of the modes. The modes have Bose–Einstein statistics, and the structure is frozen at every temperature. Anharmonicity, the long free paths of sound waves, any electrons' heat and a film's interfaces are left out.", "known_error": "It failed its check, and can read far too low. For 17 films of silicon nitride, silicon and carbon at room temperature, it gave a median 0.7 of the measured value, and 0.4 to 1.0 for eight in ten. It told them apart no better than one constant does. Hydrogenated silicon came out at a third of the measured value, and a bulk diamond-like carbon at under a tenth. Three carbon films read 0.8 to 1.5 at room temperature, and 0.4 to 0.9 at 100 K.", "cautions": ["Some of these results are doubtful; see the notes after them."], "at_300_k_w_per_m_k": 1.0, "along_x_y_and_z_at_300_k_w_per_m_k": [0.887, 0.989, 1.13], "by_temperature_w_per_m_k": {"100 K": 0.397, "150 K": 0.628, "200 K": 0.798, "250 K": 0.917, "300 K": 1.0, "400 K": 1.11, "500 K": 1.17, "600 K": 1.2}, "notes_on_the_results": {"cautions": ["In this cell, halving or doubling the Gaussian changes the value at 100 K by 21%."]}}, "dielectric_response": {"method": "Perturbation theory in r²SCAN+rVV10 by our DFT code, on a shifted 2×2×2 mesh, with the ions' part from the harmonic modes at Γ. One soft mode can dominate that part in a cell.", "known_error": "These weren't checked against measurements, and defect levels in a quenched cell's gap can inflate them. In 16 cells the electronic constant was a median 7% above that of a method in VASP, and the static one 11%.", "electronic_dielectric_constant": 8.31, "static_dielectric_constant": 11.2, "mean_born_charges_e": {"C": -1.29, "H": 0.04, "Si": 2.49}}, "run_times": ["r²SCAN+rVV10 relaxation, perturbation theory with a field and Allen–Feldman sums in our DFT code (110 atoms): 673 s on 16 vCPUs (AMD EPYC)."]}